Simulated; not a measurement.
{"formula": "Sc3Ge2", "space_group": "P4/mbm", "property": "optical response and colour of a metal", "method": {"name": "r²SCAN", "program": "dft", "known_error": "In our tests on 21 metals, its reflectance near 633 nm missed the measured one by 4 percentage points in the median, but by 19 to 28 in copper, TiN and AuAl₂, and in an earlier test by 38 in VN."}, "notes": ["The spectrum is that of independent particles, without local fields or spin–orbit coupling. The free electrons' damping isn't calculated, but taken as 0.1 eV. The transitions between bands are smeared by 0.1 eV, and their lifetimes, which would smooth peaks and dips, are left out.", "A reflectance is a flat surface's at normal incidence, and the colour is that of its mirror reflection in daylight. They and ε are means over polarisations. The film is free-standing and has that mean ε, and the sunlight is AM1.5G. The sphere is far smaller than the wavelength, and a value for a range is a mean over photon energy.", "The lowest plasmon is taken as the first energy at which ε₁ rises through zero with an ε₂ under 2, or under 5 if that zero is sharp. The strongest peak of energy loss can lie far higher. Over 8 eV ε₁ often grazes zero, so the plasmon can be many eV wide, and another zero could have counted. Its energy hasn't been tested against measurement."], "values": {"unscreened_plasma_energy_of_free_electrons_eV": 2.97, "least_unscreened_plasma_energy_over_polarisations_eV": 1.86, "polarisation_of_plasmon_and_onset": "across c", "lowest_plasmon_eV": 15.74, "interband_onset_eV": null, "reflectance_percent": {"450 nm": 44, "550 nm": 49, "633 nm": 48, "650 nm": 48}, "permittivity_at_633_nm": {"ε1": 6.3, "ε2": 19}, "interband_ε2": {"0.5 eV": 28, "0.75 eV": 27, "1 eV": 24, "1.25 eV": 20, "1.5 eV": 13, "2 eV": 18, "3 eV": 12, "5 eV": 11}, "colour_CIELAB": {"L*": 75, "a*": -1, "b*": 4, "C*": 5}, "sunlight_absorbed_by_an_opaque_piece_percent": 51, "daylight_through_a_10_nm_film_percent": 27, "width_of_hyperbolic_range_eV": 0.0, "absorption_of_a_small_sphere_in_water_um2_per_um3": {"400 to 700 nm": 16, "700 to 1350 nm": 6.1}, "mean_interband_ε2_from_800_to_2500_nm": 22}, "structure": {"cell": {"a": 7.094, "c": 3.977}, "sites": [["Sc", "2a", 0, 0, 0], ["Sc", "4h", 0.1717, 0.6717, 0.5], ["Ge", "4g", 0.3705, 0.8705, 0]], "relaxed_in": "r²SCAN", "starting_structure": "a calculated one from the Alexandria database"}, "ground_state": {"method": "r²SCAN", "program": "dft", "energy_above_hull_meV_per_atom": 84, "magnetic_order": "none"}, "notes_on_the_results": {"notes": ["The free electrons' plasma energy is 2.97 eV (3.4 across c and 1.9 along c). The plasmon is given for light polarised across c, where the crystal conducts best. That polarisation's ε₁ first rises through zero at 0.63 eV, but with an ε₂ of 36 that is too damped to count as a plasmon. The lowest zero that is sharp, or has little loss, is the plasmon at 15.74 eV.", "Up to 8 eV, the mean ε₂ of the transitions between bands has local peaks of 29 at 0.6 eV, 18 at 2.0 eV and 13 at 4.7 eV. For light polarised across c, the ε₂ of the transitions between bands is already over 1 at 0.3 eV, the lowest energy that is looked at, so no onset is given. A clear window, in which it stays under 1 just above the plasmon, is looked for only where the plasmon lies under 5 eV.", "Between 0.5 and 5 eV, a small sphere of it in water absorbs with its most prominent peak at 1.52 eV, where its cross-section for each volume is 9.5 μm² per μm³ and ε is 0.55 + 12i for the polarisation that absorbs most. By 5 eV that cross-section has risen further, to 47. The sphere's plasmon needs ε₁ near −3.5 and a small ε₂.", "From 0.94 eV to 1.50 eV, ε₁ is negative for one polarisation and positive for another, and that is the widest of several such stretches. But to count as hyperbolic it has to be larger in size than ε₂ in both, and no such range is 0.05 eV wide. Within that stretch it comes nearest at 1.36 eV, where ε is −4.8 + 19i across c and 16 + 12i along c."]}, "run_times": {"this_property": ["r²SCAN single point with independent-particle optics (10 atoms, 300 k-points, 88 empty bands): 17 min on 4 vCPUs (AMD EPYC)."]}}